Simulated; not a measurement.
{"formula": "HfTiW14", "space_group": "Cmmm", "property": "electric field gradients and quadrupole couplings", "method": {"name": "r²SCAN", "program": "dft", "known_error": "In our tests on 74 crystals, 83 quadrupole couplings of various elements lay typically 10% from the measured ones, and within 25% four times in five, though small ones can be far off."}, "notes": ["The gradients are for atoms at rest. Vzz is the tensor's principal value of largest size. A coupling is the size of eQVzz/h, for the isotope's tabulated quadrupole moment Q (Stone, IAEA, INDC(NDS)-0833, 2021). A site's number counts its element's sites in the structure's order.", "Spin–orbit coupling is left out, which can move the gradients at and beside Hf and W. In our tests it moved some heavy elements' by next to nothing, and Bi's in Bi₂Se₃ by over half."], "caution": "Some of these results are doubtful; see the notes after them.", "values": {"sites": {"Hf": {"Vzz_1e21_V_per_m2": -1.83, "asymmetry": 0.59, "isotope": "177Hf", "quadrupole_coupling_size_MHz": 149, "highest_NQR_line_MHz": 30.7}, "Ti": {"Vzz_1e21_V_per_m2": 0.73, "asymmetry": 0.08, "Vzz_axis": "along c", "isotope": "49Ti", "quadrupole_coupling_size_MHz": 4.35, "highest_NQR_line_MHz": 0.931}, "W1": {"Vzz_1e21_V_per_m2": -3.1, "asymmetry": 1.0}, "W2": {"Vzz_1e21_V_per_m2": -2.66, "asymmetry": 0.31}, "W3": {"Vzz_1e21_V_per_m2": 14.1, "asymmetry": 0.23}, "W4": {"Vzz_1e21_V_per_m2": -3.54, "asymmetry": 0.45}, "W5": {"Vzz_1e21_V_per_m2": null}, "W6": {"Vzz_1e21_V_per_m2": 6.4, "asymmetry": 0.74}}}, "structure": {"cell": {"a": 6.354, "b": 9.017, "c": 8.999}, "sites": [["Hf", "2a", 0, 0, 0], ["Ti", "2b", 0.5, 0, 0], ["W", "2c", 0.5, 0, 0.5], ["W", "2d", 0, 0, 0.5], ["W", "4e", 0.25, 0.25, 0], ["W", "4f", 0.25, 0.25, 0.5], ["W", "8n", 0, 0.2507, 0.25], ["W", "8o", 0.2521, 0, 0.2565]], "relaxed_in": "r²SCAN", "starting_structure": "a calculated one from the Alexandria database"}, "ground_state": {"method": "r²SCAN", "program": "dft", "energy_above_hull_meV_per_atom": 61, "magnetic_order": "none"}, "notes_on_the_results": {"notes": ["In 10²¹ V/m², Vzz comes out as +2.15 (asymmetry 0.60) at W5. That isn't given as a value, since it changes much with the k-points.", "At Ti, a coarser mesh of k-points changes the gradient by 12%.", "At Hf, W1, W2, W3, W4 and W6, a coarser mesh of k-points may change the gradient by up to a quarter, or by 0.04 × 10²¹ V/m² where it is small.", "We haven't compared a gradient at W1, W2, W3, W4 and W6 with measurement, so the known error doesn't cover it.", "Where the asymmetry is near 1, Vzz's sign and axis say little."]}, "run_times": {"this_property": ["r²SCAN single point with electric field gradients, 2 runs (16 atoms): 21 s (768 k-points) and 24 s (400 k-points) on 16 vCPUs."]}}